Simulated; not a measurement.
{"material": "amorphous LaPO₄ on Ge", "family": "amorphous insulators on silicon, germanium and other cubic channels", "design": {"channel": "Ge", "host": "La", "guest": "P", "share": 0.5, "nitrogen": 0}, "what": "band alignment of amorphous LaPO₄ and Ge(001), as the mean of 10 stacks", "method": "A stack is periodic, with two abrupt interfaces on Ge(001), and has no native oxide, interlayer, hydrogen or fixed charge. The insulator has just enough extra anions to take the electrons of the faces' cut bonds. The insulator was melted and quenched between the faces by the learned potential PET-MAD, with every mass set to 25 u, under restraints that keep the channel whole, its back bonds free of anions, the anions apart and the film unpolarised. Then r²SCAN relaxed it for up to about eight steps at one k-point, with the channel's inner planes held, and lined up the two sides by the potentials at their atoms. The insulator's edges are medians over 6 cells of the glass alone, which PET-MAD quenched and r²SCAN relaxed. They are from PBE0 with 1/ε∞ of exact exchange, in one snapshot of PET-MAD's zero-point and 300 K vibrations. The channel's edges are HSE06's at r²SCAN's lattice, with the valence edge raised as spin–orbit coupling raises r²SCAN's. The code is our DFT code, but for the channel's lattice and spin–orbit shift and the glass's ε∞, which are VASP's. The optical permittivity is from r²SCAN in VASP.", "check_against_measurements": {"summary": "This method failed its check, against internal photoemission from one group on 12 channels and photoemission from seven groups on silicon. Between channels, a change in the insulator's conduction edge over the channel's valence edge was 0.68 eV off (root mean square), where 0.5 was allowed and predicting no change gives 0.70. A change of insulator was 0.69 eV off for electrons, against 0.64, and 0.87 for holes, against 0.92. Without silica, both were about twice as far off as predicting no change. Against internal photoemission, the conduction edges of insulators other than silica lay 0.5 eV too low on silicon, on average, and 0.5 eV too high on germanium. Barriers for holes were 0.7 eV too high on average, and Al₂O₃'s and HfO₂'s on silicon 0.9 to 2.3 eV too high. Nine of the alloy channels weren't compared, SiGe among them. The channel's gap, which the barrier for electrons subtracts, is unchecked, as are the density, the permittivity and the bonds.", "properties": {}}, "caveats": ["The potential feels no long-range field, and it sets where the ions near the interface end up, and so the interface's dipole. Melting eight pairs again in r²SCAN moved their mean barriers by up to 0.7 eV, and the standard errors leave that out.", "A stack has a gap if r²SCAN gives it over 0.3 eV at its one k-point. The others are averaged in, and the mean is unsound if they are the majority.", "By our own rule, a cell is partly crystallised if its cations' strongest Bragg peak is over half a perfect crystal's. Glassy ones have 0.15 to 0.4 of it, and some lie between.", "The hybrid's gaps of these glasses can miss those of real films by about 2 eV either way. Silica's is 9.9 eV against a measured 8.9 (Afanas'ev and Stesmans, 2000)."], "against_photoemission": "This very pair wasn't compared. In the check's Hf₂La₂O₇ on Ge, the insulator's conduction edge over the channel's valence edge is 0.71 eV above one group's measured value, and the barrier for holes is 0.65 eV below what follows from that group's gap of the insulator. This design may miss by another amount.", "percent_of_stacks_with_a_gap": 90.0, "channel_gap_ev": 0.618, "values": {"electron_barrier_ev": 3.884, "hole_barrier_ev": 2.993, "insulator_gap_ev": 7.496, "density_g_cm3": 4.287, "optical_permittivity": 3.006}, "standard_errors_of_sampling": {"electron_barrier_ev": 0.122, "hole_barrier_ev": 0.134, "insulator_gap_ev": 0.06, "density_g_cm3": 0.056, "optical_permittivity": 0.032}, "standard_deviation_between_stacks_ev": 0.381, "with_the_glass_edges_from": {"r2scan": {"electron_barrier_ev": 2.616, "hole_barrier_ev": 1.552}, "hse06": {"electron_barrier_ev": 3.39, "hole_barrier_ev": 2.25}, "dielectric_dependent_pbe0_at_rest": {"electron_barrier_ev": 4.05, "hole_barrier_ev": 3.164}}, "partly_crystallised_but_counted_with_the_rest": {"stacks": "0 of 10", "cells_of_the_glass": "0 of 6"}, "definitions": "The barrier for holes is the channel's valence edge less the insulator's, and that for electrons is the insulator's conduction edge less the channel's. By our own rule, the glass's valence edge passes over one filled level for every 20 anions, which in oxides usually puts it 0.2 to 0.7 eV under the highest, and with nitrogen can put it further. Its conduction edge passes over up to as many empty levels that are spread over fewer than ten atoms.", "run_times": ["r²SCAN and HSE06 on the channel's crystal in our DFT code (8 atoms): 44 s on 16 vCPUs (Intel Xeon).", "melt, quench and vibrations of the glass with PET-MAD, 6 runs (102 atoms): 2,076 to 2,611 s each on 4 vCPUs (AMD EPYC).", "r²SCAN relaxation of the glass in our DFT code, 6 runs (102 atoms): 250 to 768 s each on 16 vCPUs (AMD EPYC, Intel Xeon).", "levels of the glass in our DFT code, once with HSE06 and twice with dielectric-dependent PBE0, 6 runs (102 atoms): 249 to 305 s each on 16 vCPUs (AMD EPYC).", "melt and quench of the insulator on the channel with PET-MAD, 10 runs (230 atoms): 786 to 1,246 s each on 16 vCPUs (AMD EPYC, Intel Xeon).", "r²SCAN relaxation of the stack in our DFT code, 10 runs (230 atoms): 304 to 560 s each on 16 vCPUs (AMD EPYC, Intel Xeon)."]}